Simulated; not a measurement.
{"formula": "WO3", "space_group": "Pbcn", "property": "spin–orbit splittings at the band edges", "method": {"name": "r²SCAN with spin–orbit coupling", "program": "dft", "known_error": "In our tests on 11 semiconductors with no atom heavier than tellurium, r²SCAN's split-off energies were typically 5% under the measured ones (in Carrier and Wei, arXiv:cond-mat/0403409), while its gaps are usually too narrow, and its spin splittings have had only one test against measurement (Sakano et al., arXiv:1205.3005)."}, "notes": ["The bands, and so the gap, were made self-consistent with spin–orbit coupling, with no atom moved.", "The crystal has an inversion, which with time reversal keeps every level twofold, so no band's spins are split.", "The remaining notes are on the crystal's structure and ground state.", "A measured crystal that otherwise matches it is reported with a distortion to a lower symmetry, which the calculated one lacks.", "The gap in r²SCAN is typically 20 to 30% too narrow, by our tests."], "values": {"r²SCAN_gap_without_the_coupling_eV": 2.01, "r²SCAN_gap_with_the_coupling_eV": 1.94, "valence_top_at": "Γ", "conduction_bottom_at": "Γ", "valence_spin_splitting_meV": 0, "valence_spin_splitting_coefficient_α_eV_Å": 0, "conduction_spin_splitting_meV": 0, "conduction_spin_splitting_coefficient_α_eV_Å": 0}, "measured": ["Measured on WO3 (P21/c): band gap 2.7 eV (indirect).", "Measured on WO3 (P21/c): band gap 2.7 eV.", "Measured on WO3 (P21/c): band gap 2.8 eV (approximate)."], "structure": {"cell": {"a": 7.338, "b": 7.769, "c": 7.58}, "sites": [["W", "8d", 0.2482, 0.2181, 0.0279], ["O", "8d", 0.0004, 0.2206, 0.9655], ["O", "8d", 0.2144, 0.2424, 0.2594], ["O", "8d", 0.2181, 0.4948, 0.0122]], "relaxed_in": "r²SCAN", "starting_structure": "a calculated one from the Materials Project"}, "ground_state": {"method": "r²SCAN", "program": "dft", "energy_above_hull_meV_per_atom": 0, "magnetic_order": "none"}, "notes_on_the_results": {"notes": ["Without the coupling, neither edge is a threefold level that lies clear of the other bands, so no split-off energy is given."]}, "run_times": {"this_property": ["r²SCAN+SOC single point with band energies (32 atoms, 3×3×3 k-mesh, with a search for the band edges over many further k-points): 40 s on 16 vCPUs (Intel Xeon)."]}}